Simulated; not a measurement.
{"formula": "CaMnTi(PO4)3", "space_group": "Cc", "property": "lattice thermal conductivity", "of": {"temperature_K": 300}, "method": {"name": "the phonons' Boltzmann equation with three-phonon, four-phonon and isotope scattering but none by spins, and wave-like tunnelling between branches, on forces from r²SCAN+U", "program": "The DFT code, and phono3py 4.13, with our own scripts for the force constants, the four-phonon rates and the isotopes' scattering", "known_error": "In our test of r²SCAN near 300 K on 44 crystals that are bonded in three dimensions, it lay typically 13% above single crystals' measured values and 50% above polycrystals', and one in ten was off by a factor of 2. None of those was a metal or a magnet, or held hydrogen. Our first tests had four-phonon rates from the quartic constants alone. With this record's method, on r²SCAN's or r²SCAN+rVV10's forces from the DFT code, 68 crystals' conductivities near 300 K lay a median of 12% above their measured values, and missed them by a factor of 1.3 on average. Most of those have no molecular ion."}, "notes": ["The crystal is taken as perfectly ordered, and any mixing of its elements on one kind of site, as in a solid solution, would usually lower the conductivity, and greatly if their masses differ widely.", "The conductivity is a mean over directions, for the perfect lattice as it is at 0 K, whether or not that survives to this temperature.", "The force constants were fitted to the forces in 142 randomly displaced supercells, with Born charges found by perturbation theory with PBEsol+U, on the crystal as relaxed in that, with a U of 3.9 eV on Mn.", "The forces are those of the ferromagnetic state that was calculated, at 0 K. Heat that the spins carry is left out, and so is their scattering of phonons. That scattering would lower the lattice's part, above all where the spins are disordered. In our test at 300 K, MnF₂, MnO and MnTe, and NiO and Fe₂O₃ with a U, came out at 0.7 to 1.4 times their measured conductivities, but Cr₂O₃ at 3.4 times.", "The strongest bonds set the cubic forces' share, which says little of a loosely held atom.", "The carriers' medians are weighted by the heat that each mode carries, and that of the free path needn't be the product of the other two. These medians follow whichever modes still carry the heat, so more scattering can raise them.", "Branches are counted from the lowest at each wavevector.", "The phonons' mesh has 150 wavevectors, and a listed mode's share of the heat is that of all its equivalent wavevectors together. The modes nearest Γ also stand for the longer waves that the mesh misses, so their shares, and those of the lowest frequencies, depend on the mesh. The four-phonon rates are sampled at random, so the lifetime and share of a mode that is scattered mostly that way can be far off.", "Tunnelling between branches is in the conductivity, and is left out of the shares of the heat and of the medians.", "An element's sites are numbered in the order in which the structure lists them.", "The heat capacity and the diffusivity too are the vibrations' alone.", "Wavevectors q are in the reciprocal axes of the conventional cell.", "The remaining notes are on the crystal's structure and ground state.", "In our tests on oxides, the gap in r²SCAN with a U missed measured ones by 0.5 eV on average, and was about as often too wide as too narrow.", "r²SCAN+U can choose the wrong magnetic order, or give one to a crystal that really has none.", "With a U, an order of the d orbitals can distort a crystal far more than it really does."], "values": {"conductivity_W_per_m_K": 1.6, "conductivity_by_axis_W_per_m_K": {"a": 1.7, "b": 1.6, "c": 1.6}, "principal_conductivities_W_per_m_K": [1.4, 1.6, 1.7], "isotopically_pure_conductivity_W_per_m_K": 1.6, "conductivity_in_100_nm_grains_W_per_m_K": 1.5, "conductivity_by_axis_within_one_100_nm_grain_W_per_m_K": {"a": 1.6, "b": 1.5, "c": 1.5}, "frequency_below_which_heat_is_carried_in_100_nm_grains_cm-1": {"50%": 82, "90%": 317}, "percent_of_heat_by_the_lowest_three_branches_in_100_nm_grains": 40, "lattice_thermal_diffusivity_mm2_per_s": 0.74, "isochoric_heat_capacity_MJ_per_m3_K": 2.14, "heat_carriers": {"median_free_path_nm": null, "median_speed_km_per_s": 2.7, "median_lifetime_ps": null, "percent_of_heat_capacity_that_carries_half_the_heat": null}, "frequency_below_which_heat_is_carried_cm-1": {"50%": 73, "90%": 294}, "percent_of_heat_by_frequency_cm-1": {"0 to 50": 38, "50 to 100": 27, "100 to 150": 11, "150 to 200": 8, "200 to 250": 4, "250 to 300": 3, "300 to 350": 2, "350 to 400": 2, "400 to 450": 1, "over 450": 4}, "percent_of_heat_by_branch": {"1": 17, "2": 26, "3": 2, "4": 6, "5": 2, "6": 9, "7 to 108": 39}, "modes_that_carry_the_most_heat": [{"branch": 2, "at": "q = (1/3, 0, 0)", "equivalent_wavevectors": 2, "frequency_cm-1": 39, "speed_km_per_s": 4.1, "lifetime_ps": null, "percent_of_heat": null}, {"branch": 1, "at": "q = (1/3, 0, −1/5)", "equivalent_wavevectors": 2, "frequency_cm-1": 35, "speed_km_per_s": 4.1, "lifetime_ps": null, "percent_of_heat": null}, {"branch": 2, "at": "q = (1/3, 0, −1/5)", "equivalent_wavevectors": 2, "frequency_cm-1": 37, "speed_km_per_s": 4.1, "lifetime_ps": null, "percent_of_heat": null}, {"branch": 2, "at": "q = (0, 1/5, 0)", "equivalent_wavevectors": 2, "frequency_cm-1": 32, "speed_km_per_s": 3.8, "lifetime_ps": null, "percent_of_heat": null}, {"branch": 2, "at": "q = (0, 1/5, 1/5)", "equivalent_wavevectors": 4, "frequency_cm-1": 49, "speed_km_per_s": 3.8, "lifetime_ps": null, "percent_of_heat": null}, {"branch": 6, "at": "q = (0, 0, 1/5)", "equivalent_wavevectors": 2, "frequency_cm-1": 73, "speed_km_per_s": 6.2, "lifetime_ps": null, "percent_of_heat": null}, {"branch": 1, "at": "q = (1/3, 1/5, 0)", "equivalent_wavevectors": 4, "frequency_cm-1": 45, "speed_km_per_s": 3.4, "lifetime_ps": null, "percent_of_heat": null}, {"branch": 1, "at": "q = (1/3, 1/5, −1/5)", "equivalent_wavevectors": 4, "frequency_cm-1": 42, "speed_km_per_s": 3.7, "lifetime_ps": null, "percent_of_heat": null}], "heat_capacity_weighted_anharmonic_linewidth_percent_of_frequency": 4.0, "cubic_forces_at_classical_thermal_displacements_percent_of_harmonic": 13, "four_phonon_percent_of_heat_carrying_phonons_scattering": 16, "tunnelling_percent_of_conductivity": 51}, "structure": {"cell": {"a": 14.721, "b": 8.629, "c": 8.736, "beta": 123.98}, "sites": [["Ca", "4a", 0, 0.2443, 0], ["Mn", "4a", 0.1394, 0.2443, 0.4341], ["Ti", "4a", 0.3457, 0.2515, 0.0526], ["P", "4a", 0.0957, 0.3924, 0.7338], ["P", "4a", 0.2445, 0.0448, 0.2479], ["P", "4a", 0.3866, 0.3956, 0.7403], ["O", "4a", 0.0032, 0.3118, 0.7381], ["O", "4a", 0.083, 0.4335, 0.2304], ["O", "4a", 0.0902, 0.3471, 0.5607], ["O", "4a", 0.1673, 0.1537, 0.2646], ["O", "4a", 0.1719, 0.0385, 0.5678], ["O", "4a", 0.2027, 0.3343, 0.9118], ["O", "4a", 0.2834, 0.3355, 0.5692], ["O", "4a", 0.3079, 0.064, 0.917], ["O", "4a", 0.3319, 0.145, 0.2486], ["O", "4a", 0.3928, 0.3554, 0.9187], ["O", "4a", 0.393, 0.4255, 0.2392], ["O", "4a", 0.4836, 0.3268, 0.7438]], "relaxed_in": "r²SCAN+U (U = 1.7 eV on Mn and 1.4 eV on Ti)", "starting_structure": "a calculated one from the Materials Project"}, "ground_state": {"method": "r²SCAN+U", "program": "dft", "energy_above_hull_meV_per_atom": 15, "magnetic_order": "ferromagnetic"}, "notes_on_the_results": {"notes": ["The isotopes' scattering is by Tamura's formula, with each atom's density of modes from our own sum over 9,259 wavevectors, in place of phono3py's widths.", "The four-phonon rates are our own sum of the golden rule. Beside the quartic constants, their amplitude has the cubic ones in second order, which cancel much of the quartic term where stiff bonds swing.", "Resonances, which the three-phonon rates already count, are subtracted from the four-phonon ones, and a rate that then falls below zero is set to zero.", "The direction of the lowest principal value lies 22° from the normal to a and b.", "The mean conductivity may not be converged, since in the relaxation-time approximation it changes by 11% between a coarser mesh of phonons and this one.", "The conductivity along a may not be converged, since the mesh of phonons has no more wavevectors along a than the coarser one that checks it.", "In a piezoelectric crystal single modes' lifetimes are sensitive to the dynamical quadrupoles, which are left out. So the listed modes have no lifetimes or shares of the heat, and only the speed is given for the carriers.", "The conductivity would be 10% higher without four-phonon scattering, and unchanged in the relaxation-time approximation.", "Our own correction for the longest sound waves, which phono3py's mesh samples poorly, gives 9% of the conductivity.", "The grains' walls are taken to scatter every phonon. The conductivity in grains includes 0.81 W/(m K) of tunnelling, which was calculated again with the walls' scattering added to the modes' widths. The values by axis within one grain include tunnelling.", "Tunnelling isn't calculated again for the mean values without four-phonon scattering and with one isotope of each element, but is held at 0.81 W/(m K).", "By the fitted force constants, the lowest optical mode at Γ is 36 cm⁻¹, with 98% of its kinetic energy on O (14% on O3 and 13% on O2); and the lowest mode of the waves that double the cell, at the zone-boundary point q = (1, 0, 0), is 47 cm⁻¹, with 61% of its kinetic energy on O (15% on O5 and 13% on O3), 21% on Ca and 12% on Mn. Under 40 cm⁻¹ the fit can be off by tens of cm⁻¹, and can hide a weak instability. A mode can be low because its atoms are heavy, so these shares needn't show which atom is held most loosely.", "A separate calculation of its harmonic spectrum, by frozen waves, found no imaginary mode at its own wavevectors.", "The remaining notes are on the crystal's structure and ground state.", "The crystal's relaxation began in space group R3c with 36 atoms in the primitive cell, and didn't keep that symmetry.", "The gap depends on the magnetic order: on the k-points of the final runs in r²SCAN+U, an order with opposed spins at +3.6 meV per Mn has a gap about 0.4 eV wider than the given order's."]}, "run_times": {"this_property": ["Drawing of randomly displaced supercells: 8 s on 4 vCPUs (AMD EPYC).", "r²SCAN+U single point, 146 runs (spin-polarised): from 26 s (108 atoms, 4 k-points) to 5.6 min (180 atoms, 4 k-points) on 16 vCPUs, summing to 4.4 h.", "PBEsol+U single point, 2 runs (36 atoms, 24 k-points, spin-polarised): 75 to 78 s each on 4 vCPUs (Intel Xeon).", "PBEsol+U single point, 2 runs (36 atoms, spin-polarised): 35 s (128 k-points) and 72 s (96 k-points) on 16 vCPUs.", "PBEsol+U search for the lowest filling of the orbitals (36 atoms, 6 k-points, spin-polarised, light settings): 44 s on 4 vCPUs (Intel Xeon).", "PBEsol+U relaxation (36 atoms, 48 k-points, spin-polarised, 8 steps): 54 s on 16 vCPUs (Intel Xeon).", "PBEsol+U single point with band energies, 2 runs (36 atoms, 96 k-points, spin-polarised): 71 s (bands at 5 k-points) and 4.2 min (bands at 86 k-points) on 16 vCPUs (Intel Xeon).", "PBEsol+U DFPT permittivity and Born charges with their ground state (36 atoms, 48 k-points, further k-points of its own for the field's response, spin-polarised): 4.2 min on 16 vCPUs (Intel Xeon).", "phono3py and our own script, phonon Boltzmann transport with three-phonon scattering and randomly sampled four-phonon processes, after a fit of force constants to given forces (36 atoms, 150 three-phonon q-points): 33 min on 60 vCPUs (AMD EPYC).", "Together these used 107 vCPU-hours."]}}